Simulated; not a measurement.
{"formula": "Tl9GdTe6", "space_group": "I4/m", "property": "band gap and magnetic moments under pressure", "method": {"name": "r²SCAN+rVV10, from cells of slightly less and more volume with the shape and atoms relaxed, at 0 K", "program": "dft", "known_error": "In our tests of r²SCAN on nine mostly stiff crystals without moments, the gap's dE/d ln V was on average 1.0 eV from the measured one and its dE/dP 7 meV per GPa, though a soft crystal's error per GPa can be many times that, and those tests say nothing of a magnet's slopes."}, "notes": ["The slopes leave out spin–orbit coupling, which can change them.", "The remaining notes are on the crystal's structure and ground state.", "Without spin–orbit coupling, a narrow gap in r²SCAN+rVV10 of a compound of Sb, Te, Hg or Tl can be too wide as well as too narrow.", "With spin–orbit coupling a gap in r²SCAN+rVV10 is usually too narrow, so it needn't be nearer the real one than the gap without.", "r²SCAN+rVV10 can choose the wrong magnetic order, or give one to a crystal that really has none."], "caution": "The crystal's structure or ground state is in some doubt; see the notes after the results.", "values": {"gap_slope_with_pressure_meV_per_GPa": -94.7, "gap_slope_with_log_volume_eV": 2.87, "least_direct_gap_slope_with_log_volume_eV": 2.17, "log_moment_slope_with_log_volume": 0.0, "hydrostatic_bulk_modulus_GPa": 30.3}, "structure": {"cell": {"a": 8.886, "c": 13.161}, "sites": [["Tl", "2a", 0, 0, 0], ["Tl", "16i", 0.1392, 0.3456, 0.1602], ["Gd", "2b", 0, 0, 0.5], ["Te", "4e", 0, 0, 0.264], ["Te", "8h", 0.1762, 0.6502, 0]], "relaxed_in": "r²SCAN+rVV10", "starting_structure": "a calculated one from the Materials Project"}, "ground_state": {"method": "r²SCAN+rVV10", "program": "dft", "energy_above_hull_meV_per_atom": 0, "band_gap_eV": 0.66, "band_gap_with_spin_orbit_eV": 0.44, "magnetic_order": "ferromagnetic", "kind_of_order_is_decided_in_this_method": false}, "notes_on_the_results": {"notes": ["With 2% less and more volume (steps of 0.02 in ln V), and the shape and atoms relaxed, in the same magnetic order, the pressure changes by +0.65 and −0.57 GPa, which is a bulk modulus of 30.3 GPa. Each 1% of volume changes a by 0.29% and c by 0.41%.", "The r²SCAN+rVV10 gap changes by −62 meV when squeezed and by +53 meV when stretched, so dE/d ln V is 2.87 eV and dE/dP is −94.7 meV per GPa.", "The least direct gap changes by −46 meV when squeezed and by +41 meV when stretched, so its dE/d ln V is 2.17 eV and its dE/dP is −71.5 meV per GPa.", "The integral of the spin density's size, which is 0.46 μB per atom, changes by 0.00% when squeezed and by 0.00% when stretched, so d ln m/d ln V is 0.00. The net moment doesn't change.", "The remaining notes are on the crystal's structure and ground state.", "The magnetic order is undecided, since the lowest states are too close to rank with confidence. The spins lie 8.9 Å or more apart and hardly couple, so they would be paramagnetic at all but the lowest temperatures."]}, "run_times": {"this_property": ["r²SCAN+rVV10 relaxation in a fixed cell, 7 runs (16 atoms, 75 k-points, spin-polarised): from 16 s (1 step) to 51 s (5 steps) on 16 vCPUs (AMD EPYC), summing to 3.5 min.", "r²SCAN+rVV10 single point with band energies, 3 runs (16 atoms, 75 k-points, bands at 17 k-points, spin-polarised): 15 to 16 s each on 16 vCPUs (AMD EPYC), summing to 46 s.", "Together these used 68 vCPU-minutes."]}}